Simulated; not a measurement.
{"formula": "Ca8AuBi5", "space_group": "I-4", "property": "electric field gradients and quadrupole couplings", "method": {"name": "r²SCAN+rVV10", "program": "dft", "known_error": "These runs use's own PAW data, which differ from the ground state's."}, "notes": ["Spin–orbit coupling is left out, which can move the gradients at and beside Au and Bi. In our tests it moved some heavy elements' by next to nothing, and Bi's in Bi₂Se₃ by over half.", "The remaining notes are on the crystal's structure and ground state.", "The ground state's two gaps alone don't show whether spin–orbit coupling has inverted the bands.", "Without spin–orbit coupling, the gap in r²SCAN+rVV10 of a compound of Pb, Bi or Po can be far wider than the real one, as it is in PbTe and Bi₂Te₃.", "With spin–orbit coupling a gap in r²SCAN+rVV10 is usually too narrow, unless the bands are inverted, so it needn't be nearer the real one than the gap without."], "structure": {"cell": {"a": 9.529, "c": 9.548}, "sites": [["Ca", "8g", 0.0712, 0.3265, 0.9535], ["Ca", "8g", 0.0772, 0.1805, 0.3128], ["Au", "2a", 0, 0, 0], ["Bi", "2c", 0, 0.5, 0.25], ["Bi", "8g", 0.1309, 0.2507, 0.633]], "relaxed_in": "r²SCAN+rVV10", "starting_structure": "a calculated one from the Alexandria database"}, "values": {"sites": {"Ca1": {"Vzz_1e21_V_per_m2": 2.02, "asymmetry": 0.37, "isotope": "43Ca", "quadrupole_coupling_size_MHz": 2.0, "highest_NQR_line_MHz": 0.422}, "Ca2": {"Vzz_1e21_V_per_m2": 1.39, "asymmetry": 0.5, "isotope": "43Ca", "quadrupole_coupling_size_MHz": 1.37, "highest_NQR_line_MHz": 0.286}, "Au": {"Vzz_1e21_V_per_m2": -4.63, "asymmetry": 0.0, "isotope": "197Au", "quadrupole_coupling_size_MHz": 61.3, "highest_NQR_line_MHz": 30.6}, "Bi1": {"Vzz_1e21_V_per_m2": 11.7, "asymmetry": 0.0, "Vzz_axis": "along c", "isotope": "209Bi", "quadrupole_coupling_size_MHz": 120, "highest_NQR_line_MHz": 19.9}, "Bi2": {"Vzz_1e21_V_per_m2": 21.5, "asymmetry": 0.74, "Vzz_axis": "at 80° to its shortest bond (to Ca)", "isotope": "209Bi", "quadrupole_coupling_size_MHz": 220, "highest_NQR_line_MHz": 35.0}}}, "ground_state": {"method": "r²SCAN+rVV10", "program": "dft", "energy_above_hull_meV_per_atom": 32, "magnetic_order": "none"}, "notes_on_the_results": {"notes": ["The gradients are for atoms at rest. Vzz is the tensor's principal value of largest size. A coupling is the size of eQVzz/h, for the isotope's tabulated quadrupole moment Q (Stone, IAEA, INDC(NDS)-0833, 2021, and for Bi arXiv:2503.19488). A site's number counts its element's sites in the structure's order.", "By Löwdin's projections in the DFT code, Bi1's p orbital along the axis of Vzz holds 1.39 electrons, and the two across it 1.42 each on average; Bi2's p orbital along the axis of Vzz holds 1.38 electrons, and the two across it 1.42 each on average. These counts move charge from anions to cations, so they compare only between sites with like neighbours, and to about 0.03 electron. In our tests an imbalance of under 0.2 electron followed the gradient poorly.", "The gradient at Au is less sure than the known error says. Those of linear gold(I) were 11 to 38% too small, and those of square-planar gold(III) up to 1.9 mm/s off, most of all where the measured one is near zero."]}, "run_times": {"this_property": ["r²SCAN+rVV10 single point with electric field gradients (14 atoms, 96 k-points): 52 s on 4 vCPUs (Intel Xeon).", "r²SCAN+rVV10 single point (14 atoms, 96 k-points): 52 s on 4 vCPUs (AMD EPYC).", "Together these used 6.9 vCPU-minutes."]}}